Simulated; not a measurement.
{"formula": "VPd15In4", "space_group": "P4/mmm", "property": "magnetic ground state among collinear orders", "method": {"name": "r²SCAN", "program": "dft", "known_error": "On metals of V to Ni other than oxides and halides in our tests, it told rightly whether a magnet has a net moment or is an antiferromagnet in 82 of 96, made strong magnets' net moments 14% too large on average, and gave moments to 13 of 22 that have no magnetic order. Its competing phases and elements may have used any of our builds. Put on one zero, their energies agreed within 0.13 meV per atom in nine of ten, but about one magnetic run in fifty ended in another state."}, "notes": ["The moments are spins alone, and a site's is that within a sphere whose radius is about 0.4 of its atom's shortest bond.", "Plain r²SCAN's moments in the antiferromagnetic metals that we tested were about right where the measured ones are large, but 1 to 2 μB too high where those are about 2 μB or less. Plain r²SCAN also gives moments, small or large, to many metals that have no magnetic order."], "caution": "Some of these results are doubtful; see the notes after them.", "structure": {"cell": {"a": 3.955, "c": 20.041}, "sites": [["V", "1a", 0, 0, 0], ["Pd", "1c", 0.5, 0.5, 0], ["Pd", "2e", 0, 0.5, 0.5], ["Pd", "2h", 0.5, 0.5, 0.1937], ["Pd", "2h", 0.5, 0.5, 0.3979], ["Pd", "4i", 0, 0.5, 0.0922], ["Pd", "4i", 0, 0.5, 0.2966], ["In", "2g", 0, 0, 0.1973], ["In", "2g", 0, 0, 0.3987]], "relaxed_in": "r²SCAN", "starting_structure": "a calculated one from the Alexandria database"}, "values": {"magnetic_order": "antiferromagnetic", "kind_of_order_is_decided_in_this_method": true, "net_moment_μB_per_formula_unit": 0.0, "site_moments_μB": {"V": [1.35, -1.35]}, "list_of_orders": [{"order": "the ground state's order (spins opposed in all of the V–V pairs at 3.95 Å and all at 20.07 Å)", "energy_meV_per_magnetic_atom": -41}, {"order": "spins opposed in all of the V–V pairs at 3.95 Å and none at 20.07 Å", "energy_meV_per_magnetic_atom": -36}, {"order": "parallel spins (0.9 μB on V)", "energy_meV_per_magnetic_atom": 0}, {"order": "spins opposed in none of the V–V pairs at 3.95 Å and all at 20.07 Å (0.9 μB on V)", "energy_meV_per_magnetic_atom": 3.4}]}, "ground_state": {"method": "r²SCAN", "program": "dft", "energy_above_hull_meV_per_atom": 18}, "notes_on_the_results": {"notes": ["By their coarse meshes of k-points, the list's energies can be several meV off.", "Spins are opposed in all of the V–V pairs at 3.95 Å and in none at 5.59 Å. The spins form alternating (111) layers, 2.8 Å apart.", "This is the lowest state found from seven collinear starts. The list's distances and energies, per V, are from rougher runs with fewer k-points, on the structure relaxed from parallel spins. With the two compared states relaxed and with the full k-points, this state lies 39 meV per V below parallel spins. The list leaves out further states, from +7.5 up."]}}